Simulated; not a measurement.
{"title": "Selective deposition: binding and first reactions of RuO₄ [ruthenium tetroxide] on amorphous HfO₂ with 6.7 F per nm²", "notation": "A star marks what is bound to the surface.", "series": [{"series": "Selective deposition: RuO₄ [ruthenium tetroxide] on each surface", "what_changes": "the surface"}, {"series": "Selective deposition: each precursor on amorphous HfO₂ with 6.7 F per nm²", "what_changes": "the precursor"}], "method": {"slab": "The slab was cut from a glass that the learned potential PET-MAD-S 1.6 quenched from the melt, and that r²SCAN+rVV10 relaxed to zero stress. Its lower part is held, and carries three split water molecules. That potential placed the water, and annealed the slab, and r²SCAN+rVV10 then chose among several forms. The top's F atoms took the places of the hydroxyls from four split water molecules. For this record DFT relaxed all but the 49 held atoms of the slab's 97 (Hf₂₈H₆O₅₅F₈), in a periodic cell of 11.05 by 10.82 Å at 92° (1.19 nm²) that is 30 Å high.", "dft": "Plane-wave PAW DFT, with a cutoff of 570 eV (around which the plane waves fade out), the Γ point alone, Gaussian smearing of 0.01 eV and a dipole correction. Each gas is one molecule in a box, at the same cutoff. Structures were converged on r²SCAN+rVV10's own forces, to 0.03 eV/Å unless a doubt says otherwise, by our optimiser, in which a learned potential only chooses the next point. Each energy is then a single point with a search for lower electronic states, magnetic ones included. The values in HSE06-D3(BJ), optB88-vdW and rev-vdW-DF2 are such single points on r²SCAN+rVV10's structures, and not those methods' own minima or saddles. ωB97M-V was run only where r²SCAN+rVV10 gives the slab a gap of over 1.2 eV in all the states concerned.", "search_for_poses": "Poses of the whole molecule were proposed by the learned potential PET-MAD-S 1.6.0 and another learned potential, from 208 starts and by brief heating. DFT relaxed 7 of the lowest. The bound state is the lowest that stayed whole, of those and of the reactions' own starts, and a lower one may exist.", "search_for_reactions": "The sorts of reaction were chosen by rule, from the molecule's groups and the face's sites. Each was searched with the potential PET-MAD (PET-MAD-S 1.6, learned from r²SCAN without spin), with D3(BJ) added, from many docked starts at a few sites of each kind and from the lowest poses, by climbing from half-made bonds and by driving them. A second search with a learned potential proposed further paths. DFT followed the likeliest paths of the likeliest sorts, going by their tops and by how firmly their products are held. A product is its own path's, and a lower one may lie at another site. A saddle has a negative curvature in DFT, and was followed down on both sides. No barrier was searched for between the gas, the bound state and a path's own start. A lower path, or another reaction altogether, may exist.", "warnings": "The optimiser's points go through the program's interface for dynamics, which can warn of a trajectory's energy whenever the search jumps to an unrelated structure. A real change of electronic state at a given structure shows against its single point, and is then listed as a doubt.", "states": "All of these are r²SCAN+rVV10's, unless a key names another method. An atom's number is its place in the cell, and a bonded neighbour is any atom within about 1.3 times the sum of the covalent radii, which at a saddle can be a mere contact. Energies count from the surface before the step, with any arriving gas far away. An imaginary wavenumber is from DFT's curvature along a direction that the optimiser's model gave, so its size is a lower limit. A slab's gap and edges are those of the whole thin slab at its k-points, surface states and underside included, so they aren't the material's own. Where a molecule has no bound empty level, its LUMO is a state of its box. The dipole is the whole cell's, and is positive where its positive end is on top. Lists of vibrations hold the other atoms still, and so can give a smaller imaginary one. Positions are those of the molecule and the atoms that hold it, with the vacuum along +z."}, "known_errors": ["This method's transition states missed our check against measurements: r²SCAN+rVV10 put 18 of 19, mostly of small molecules on silicon and metals, lower against the gas than experiments do, and was off by 0.38 eV on average (76% of their mean size, or 3.7 decades in a rate at 250 °C), and rev-vdW-DF2 by 0.30 eV (59%). A second check judged r²SCAN+rVV10's mean errors by pass marks that we fixed beforehand. Its measurements are mostly of small molecules, and its desorptions mostly of weakly bound ones, near 200 K. The 55 free-energy barriers to desorption from metals were 22% off, mostly too high, which passes, but is no better than guessing one value for all (rev-vdW-DF2 was 30% off, mostly too low, and misses). Without Au and Ag r²SCAN+rVV10's error is 32%, which would miss. The 31 on bare oxides and graphite were 18% off, which passes (rev-vdW-DF2 was 29% off, and misses). The 20 prefactors of desorption were 1.5 decades off, mostly too high, which only just passes, but is no better than guessing one value for all. The 16 free-energy barriers to a first reaction on metals were 26% off, mostly too low, which misses (rev-vdW-DF2 was 26% off, mostly too low, and misses). The 14 free-energy barriers to a layer's decomposition on metals were 51% off, mostly too high, which misses, and is no better than guessing one value for all (rev-vdW-DF2 was 50% off, and misses). The worst was four times too high, in a perfect layer that left its fragments no free site, and 3 more layers gave no value. The 10 chances that a precursor reacts at a collision were 4.2 decades off, too high in 8, which misses, and is no better than guessing one value for all (rev-vdW-DF2 was 4.0 decades off, too high in 8, and misses). About half of those references are our estimates from the dose that saturates a face, whereas the calculation is for its best site. The 12 chances that H₂ or CH₄ reacts at a collision with a metal were 1.6 decades off, too high in 12, which passes (rev-vdW-DF2 was 1.0 decades off, too high in 10, and passes). The 43 full layers' densities were 27% off, which misses. On metals the outcome was right for 42 of 43 molecules that react on heating, and 18 of 27 that leave whole, which misses. Another 5 of its slowest cases hadn't ended. No rate was checked for a precursor of Mo, Ru or Hf, on a native oxide, or for any precursor on a layer.", "In r²SCAN+rVV10, 39 bound states moved by 0.02 eV on average (1% of the binding), and by 0.2 eV at most. The tops of 34 fastest reactions moved by 0.11 eV (11% of the barrier): four were lower by 0.1 to 0.5 eV, and three were higher, the worst by 0.8 and 1.2 eV. Once a slower reaction's top fell by 0.5 eV, which made it the fastest. Both searches share their potentials and their rules for sites, so they can miss the same path.", "Outside the rates, energies are electronic ones, extrapolated to no smearing, with no zero-point, thermal or entropy terms and no spin–orbit coupling. They hold for this slab and coverage, and the slab's size wasn't varied for this case.", "The face is one ideal slab, without steps, defects or impurities other than any that its description names, and it carries one such molecule in each cell.", "These are calculated steps on ideal slabs, and no forecast of whether or where a film grows, even where the methods agree. A rule that we built on such steps called 22 of 50 published cases of selective deposition rightly (44%), where always saying “no selectivity” gets 25.", "The fluorinated HfO₂ slab isn't in its lowest form. The values here count from the slab as it was prepared, unless they say otherwise."], "doubts": ["This is one patch of 1.2 nm² of one glass, whose sites differ from each other and from other patches'."], "binding": {"value": {"quantity": "adsorption energy, which is negative where it binds. With its sign turned it's the barrier to desorption, if none lies in the way of adsorption", "eV": {"r²SCAN+rVV10": -1.05, "HSE06-D3(BJ)": -0.9, "optB88-vdW": -0.96, "rev-vdW-DF2": -0.76}, "agreement": "The slab's 4 methods with dispersion agree on the sign, and span 0.29 eV, or 28% of r²SCAN+rVV10's value."}, "relaxed_poses_above_the_lowest_in_r²SCAN+rVV10_eV": "0.00, 0.05, 0.05, 0.05, 0.10, 0.26, 0.39. These are the relaxations' own energies, before any search for a lower magnetic state.", "held_by": "2 bonds between its O and the face's Hf", "shortest_distances_Å": {"its O to the face's Hf": 2.43}, "states": {"the surface alone": {"bonded_neighbours_Å": {"Hf62": "O42 1.99, O78 2.03, O61 2.03, O53 2.13, O80 2.14, O54 2.17", "Hf73": "O59 1.94, O63 2.03, O76 2.10, O66 2.18, O67 2.43, F77 2.05"}, "bader_charges_e": {"Hf62": 2.66, "Hf73": 2.7}, "gap_eV": {"r²SCAN+rVV10": 4.34, "HSE06-D3(BJ)": 5.45}, "band_edges_from_the_vacuum_eV": {"r²SCAN+rVV10": {"highest_filled": -7.09, "lowest_empty": -2.74}, "HSE06-D3(BJ)": {"highest_filled": -7.78, "lowest_empty": -2.34}}, "dipole_e_Å": -0.4}, "the free molecule": {"bonded_neighbours_Å": {"Ru98": "O102 1.68, O99 1.68, O101 1.68, O100 1.68", "O100": "Ru98 1.68", "O102": "Ru98 1.68"}, "bader_charges_e": {"Ru98": 2.42, "O100": -0.61, "O102": -0.61}, "homo_lumo_gap_eV": {"r²SCAN+rVV10": 3.5, "HSE06-D3(BJ)": 4.49}}, "the bound molecule": {"bonded_neighbours_Å": {"Hf62": "O42 2.00, O78 2.04, O61 2.04, O80 2.13, O53 2.14, O54 2.18, O100 2.66", "Hf73": "O59 1.96, O63 2.04, O76 2.12, O66 2.16, O102 2.43, O67 2.49, F77 2.09", "Ru98": "O99 1.67, O101 1.69, O100 1.69, O102 1.71", "O100": "Ru98 1.69, Hf62 2.66", "O102": "Ru98 1.71, Hf73 2.43"}, "bader_charges_e": {"Hf62": 2.67, "Hf73": 2.73, "Ru98": 2.41, "O100": -0.64, "O102": -0.75, "sum over the atoms from the gas": -0.17}, "gap_eV": {"r²SCAN+rVV10": 0.13, "HSE06-D3(BJ)": 0.72}, "dipole_e_Å": -0.22}}, "vibrations": {"method": "r²SCAN+rVV10, harmonic, with imaginary wavenumbers written as negative", "moving_atoms": "O4Ru", "zero_point_energy_less_the_reactants_eV": 0.02, "wavenumbers_per_cm": [993, 953, 950, 904, 354, 347, 344, 332, 316, 123, 103, 81, 73, 57, 52]}, "positions_Å": "O42 -1.04 15.86 12.63; O53 -0.34 13.95 14.28; O54 0.10 17.67 13.95; O59 -4.34 10.47 13.56; O61 -3.05 15.59 14.69; Hf62 -1.05 15.94 14.63; O63 -2.54 12.61 14.30; O66 -4.92 12.75 15.00; O67 -3.17 8.66 14.94; Hf73 -3.55 11.11 15.24; O76 -1.52 10.52 15.35; F77 -5.06 10.95 16.67; O78 0.58 15.84 15.86; O80 -1.86 17.63 15.63; Ru98 -1.58 13.50 17.66; O99 -1.59 13.61 19.33; O100 -1.88 15.02 16.98; O101 -0.06 13.02 17.10; O102 -2.76 12.38 17.15"}, "reactions": [{"sort": "insertion of its Ru=O into the face's bond to F", "equation": "F* + RuO₄ → RuO₄F*, bound by one of its O in the place of that F", "reacting_bonds": {"where_the_path's_search_began": "at a F atom bonded to one Hf", "bonds_to_form": ["Ru98–F97", "O99–Hf55"], "bonds_to_break": ["F97–Hf55"]}, "outcome": "One saddle was found on the path.", "values": [{"quantity": "barrier, from the bound molecule to the highest saddle", "eV": {"r²SCAN+rVV10": 1.64, "HSE06-D3(BJ)": 1.68, "optB88-vdW": 1.68, "rev-vdW-DF2": 1.59}, "agreement": "The slab's 4 methods with dispersion span 0.09 eV, or 5% of r²SCAN+rVV10's value."}, {"quantity": "energy of the highest saddle, from the reactants apart", "eV": {"r²SCAN+rVV10": 0.59, "HSE06-D3(BJ)": 0.78, "optB88-vdW": 0.71, "rev-vdW-DF2": 0.84}, "agreement": "The slab's 4 methods with dispersion agree on the sign, and span 0.25 eV, or 42% of r²SCAN+rVV10's value."}, {"quantity": "reaction energy with all the products on the surface, from the reactants apart", "eV": {"r²SCAN+rVV10": 0.3, "HSE06-D3(BJ)": 0.48, "optB88-vdW": 0.47, "rev-vdW-DF2": 0.6}, "agreement": "The slab's 4 methods with dispersion agree on the sign, and span 0.30 eV, or 100% of r²SCAN+rVV10's value."}], "states": [{"state": "the path's start", "is": "a minimum", "energy_eV": -0.57, "lengths_Å": {"Ru98–F97": 2.73, "O99–Hf55": 2.41, "F97–Hf55": 1.94}, "bonded_neighbours_Å": {"Hf55": "F97 1.94, F72 2.08, F96 2.12, F70 2.15, F94 2.17, O81 1.95, O99 2.41", "F97": "Hf55 1.94", "Ru98": "O100 1.67, O101 1.68, O102 1.68, O99 1.72", "O99": "Ru98 1.72, Hf55 2.41"}, "bader_charges_e": {"Hf55": 2.81, "F97": -0.72, "Ru98": 2.45, "O99": -0.75, "sum over the atoms from the gas": 0.02}, "gap_eV": {"r²SCAN+rVV10": 0.48, "HSE06-D3(BJ)": 1.31}, "dipole_e_Å": -0.07}, {"state": "the saddle", "is": "a saddle", "energy_eV": 0.59, "lengths_Å": {"Ru98–F97": 2.3, "O99–Hf55": 2.15, "F97–Hf55": 2.66}, "angles_deg": {"Hf55–F97–Ru98": 91, "F97–Hf55–O99": 62}, "imaginary_wavenumber_per_cm": 101, "bonded_neighbours_Å": {"Hf55": "O81 1.90, O99 2.15, F96 2.03, F72 2.06, F94 2.07, F70 2.17, F97 2.66", "F97": "Hf84 2.19, Hf55 2.66, Ru98 2.30", "Ru98": "O100 1.67, O101 1.67, O102 1.68, O99 1.76, F97 2.30", "O99": "Ru98 1.76, Hf55 2.15"}, "bader_charges_e": {"Hf55": 2.79, "F97": -0.77, "Ru98": 2.48, "O99": -0.88, "sum over the atoms from the gas": 0.0}, "gap_eV": {"r²SCAN+rVV10": 0.04, "HSE06-D3(BJ)": 0.71}, "dipole_e_Å": 0.1, "other_bonds_since_the_reactants": "Hf84–F97 formed"}, {"state": "the path's end", "is": "a minimum", "energy_eV": 0.3, "lengths_Å": {"Ru98–F97": 2.34, "O99–Hf55": 2.13, "F97–Hf55": 3.51}, "bonded_neighbours_Å": {"Hf55": "O81 1.88, O99 2.13, F94 2.03, F96 2.04, F72 2.06, F70 2.17", "F97": "Hf84 2.05, Ru98 2.34", "Ru98": "O101 1.67, O100 1.67, O102 1.68, O99 1.76, F97 2.34", "O99": "Ru98 1.76, Hf55 2.13"}, "bader_charges_e": {"Hf55": 2.78, "F97": -0.75, "Ru98": 2.49, "O99": -0.89, "sum over the atoms from the gas": 0.0}, "gap_eV": {"r²SCAN+rVV10": 0.06, "HSE06-D3(BJ)": 0.83}, "dipole_e_Å": 0.09, "other_bonds_since_the_reactants": "Hf84–F97 formed"}], "vibrations_at_its_top": {"method": "r²SCAN+rVV10, harmonic, with imaginary wavenumbers written as negative", "moving_atoms": "FHfO4Ru", "zero_point_energy_less_the_reactants_eV": 0.02, "wavenumbers_per_cm": [988, 978, 969, 822, 465, 409, 383, 360, 341, 328, 284, 220, 209, 198, 193, 136, 97, 85, 53, 21, -72]}, "positions_Å": {"the saddle": "Hf55 4.55 5.69 16.67; F70 6.69 5.89 17.02; F72 5.13 3.72 16.85; O81 3.28 5.26 15.32; Hf84 1.85 6.88 15.55; F94 3.65 7.55 16.72; F96 5.44 6.88 15.29; F97 2.08 6.06 17.57; Ru98 2.86 6.40 19.70; O99 4.24 5.79 18.79; O100 2.31 7.92 19.29; O101 1.61 5.31 19.94; O102 3.55 6.59 21.23", "the path's end": "Hf55 4.62 5.57 16.60; F70 6.73 5.81 16.99; F72 5.22 3.61 16.84; O81 3.26 5.24 15.33; Hf84 1.82 6.89 15.59; F94 3.63 7.32 16.88; F96 5.47 6.93 15.33; F97 1.41 6.61 17.58; Ru98 2.02 5.11 19.28; O99 3.53 5.22 18.39; O100 1.56 6.49 20.09; O101 0.74 4.34 18.51; O102 2.45 4.05 20.50"}}], "rates": {"about": "Rates are by transition-state theory, from each named method's energies on r²SCAN+rVV10's structures, with a value for each temperature. The spread is the range of the methods' logarithms. rev-vdW-DF2 and optB88-vdW are close kin, so their agreement shows little. Gases are ideal, with their translation, rigid rotation, symmetry number and spin. Calculated vibrations are r²SCAN+rVV10's harmonic ones, of the whole molecule and of the surface's light atoms that it engages. A small imaginary one counts as real, and any under 50 cm⁻¹ is raised to that. Every site is taken to cover 0.2 nm², to match the calculated one, to ignore its neighbours and to trap each molecule that strikes it while it's empty. Desorption follows from that by detailed balance. “At once” marks a constant over kT/h, about 10¹³ s⁻¹, where this theory fails and no spread is given. A reaction's rate is how fast an unreacted site is converted for good, if that were its only reaction. A product can fall back until its by-product leaves, or until a further step uses it up, which is assumed to take a second. Only the time that a site spends unreacted is counted, so a rate can exceed that step's. The rate includes the wait for a molecule, so it can't exceed the collisions, and methods that all reach that limit may still differ on the barrier. Tunnelling, other conformers and a weakly bound molecule's free gliding are left out, so the spread isn't the whole error. These are single steps on an ideal face, and not rates of growth.", "celsius": [150, 250, 350, 450], "gas_pressure_Pa": 10, "log10_collisions_with_a_site_per_second": [4.3, 4.3, 4.2, 4.2], "the_whole_molecule": {"vibrations": "calculated", "entropy_of_adsorption_J_per_mol_K_at_250_C_and_1_bar": -150, "desorption": {"log10_prefactor_per_second_at_250_C": 15.9, "arrhenius_activation_energy_eV_at_250_C": {"r²SCAN+rVV10": 0.95, "rev-vdW-DF2": 0.65, "optB88-vdW": 0.86, "HSE06-D3(BJ)": 0.79}, "log10_rate_constant_per_second": {"r²SCAN+rVV10": [4.6, 6.7, 8.2, 9.2], "rev-vdW-DF2": [8.1, 9.6, 10.6, 11.3], "optB88-vdW": [5.6, 7.6, 8.9, 9.8], "HSE06-D3(BJ)": [6.4, 8.2, 9.4, 10.3], "spread": [3.5, 2.9, 2.4, 2.1]}}, "log10_share_of_sites_taken_if_it_did_not_react": {"r²SCAN+rVV10": [-0.4, -2.5, -4.0, -5.0], "rev-vdW-DF2": [-3.8, -5.3, -6.4, -7.1], "optB88-vdW": [-1.4, -3.4, -4.7, -5.7], "HSE06-D3(BJ)": [-2.1, -4.0, -5.2, -6.1], "spread": [3.4, 2.8, 2.4, 2.1]}}, "reactions": [{"equation": "F* + RuO₄ → RuO₄F*, bound by one of its O in the place of that F", "note": "By r²SCAN+rVV10 at 150 °C its product mostly falls back, so its rate rests on the assumed further step, and would be higher if that is quicker.", "vibrations": "calculated", "over_its_transition_state_from_the_bound_molecule": {"log10_prefactor_per_second_at_250_C": 11.7, "arrhenius_activation_energy_eV_at_250_C": {"r²SCAN+rVV10": 1.64, "rev-vdW-DF2": 1.59, "optB88-vdW": 1.67, "HSE06-D3(BJ)": 1.68}, "log10_rate_constant_per_second": {"r²SCAN+rVV10": [-7.8, -4.1, -1.5, 0.3], "rev-vdW-DF2": [-7.2, -3.6, -1.2, 0.6], "optB88-vdW": [-8.2, -4.4, -1.8, 0.0], "HSE06-D3(BJ)": [-8.3, -4.4, -1.8, 0.0], "spread": [1.1, 0.8, 0.6, 0.6]}}, "log10_reverse_rate_constant_per_second": {"r²SCAN+rVV10": [9.2, 9.8, 10.3, 10.6], "rev-vdW-DF2": [9.7, 10.2, 10.6, 10.9], "optB88-vdW": [9.6, 10.2, 10.5, 10.8], "HSE06-D3(BJ)": [9.0, 9.6, 10.1, 10.4], "spread": [0.7, 0.6, 0.5, 0.5]}, "log10_rate_of_first_reaching_its_product_per_site_per_second": {"r²SCAN+rVV10": [-8.2, -6.6, -5.5, -4.7], "rev-vdW-DF2": [-11.0, -9.0, -7.5, -6.5], "optB88-vdW": [-9.6, -7.8, -6.5, -5.6], "HSE06-D3(BJ)": [-10.4, -8.4, -7.1, -6.1], "spread": [2.8, 2.4, 2.0, 1.8]}, "log10_rate_per_site_per_second": {"r²SCAN+rVV10": [-17.4, -16.4, -15.8, -15.3], "rev-vdW-DF2": [-20.7, -19.2, -18.1, -17.3], "optB88-vdW": [-19.2, -17.9, -17.1, -16.4], "HSE06-D3(BJ)": [-19.3, -18.1, -17.2, -16.5], "spread": [3.3, 2.8, 2.3, 2.0]}}]}, "run_times": ["placing of the adsorbate's starts, by geometry alone: 2 s on 4 vCPUs (AMD EPYC).", "relaxations with a learned potential, and not DFT, 2 runs (102 atoms): 2 to 23 s each on one shared H100.", "anneals by molecular dynamics, and relaxations with a learned potential, and not DFT, 2 runs (102 atoms): 44 to 61 s each on one shared H100.", "search for poses with the learned potential PET-MAD-S 1.6.0 and D3 (102 atoms): 1,230 s on 16 vCPUs (AMD EPYC).", "r²SCAN+rVV10 relaxation, with the learned potential PET-MAD choosing the steps, 10 runs (97 to 102 atoms): 46 to 299 s each on 16 vCPUs (AMD EPYC, Intel Xeon).", "r²SCAN+rVV10 single point, with a search for lower electronic states, 7 runs (97 to 102 atoms): 115 to 924 s each on 16 vCPUs (AMD EPYC, Intel Xeon).", "r²SCAN+rVV10 relaxation of a molecule in the DFT code, with the learned potential PET-MAD choosing the steps (5 atoms): 20 s on 8 vCPUs (AMD EPYC).", "r²SCAN+rVV10 single point of a molecule in the DFT code, with a search for lower electronic states (5 atoms): 37 s on 8 vCPUs (AMD EPYC).", "search for the step's paths with the learned potential PET-MAD and D3(BJ) (102 atoms): 5,532 s on 16 vCPUs (AMD EPYC).", "first guesses at the step's saddles with the learned potential PET-MAD and D3(BJ) (102 atoms): 335 s on 16 vCPUs (Intel Xeon).", "searches for saddles and their ends with a learned potential, and not DFT, 3 runs (102 atoms): 33 to 349 s each on one shared H100.", "turning groups about their bonds, with no energies: 4 s on 4 vCPUs (Intel Xeon).", "checks of the proposed structures with the learned potential PET-MAD and D3(BJ) (102 atoms): 801 s on 8 vCPUs (Intel Xeon).", "r²SCAN+rVV10 search for saddles and their ends in the DFT code, with the learned potential PET-MAD choosing the steps (102 atoms): 1,546 s on 32 vCPUs (AMD EPYC).", "rev-vdW-DF2 single point of a molecule in the DFT code, with a search for lower electronic states (5 atoms): 24 s on 8 vCPUs (Intel Xeon).", "optB88-vdW single point of a molecule in the DFT code, with a search for lower electronic states (5 atoms): 24 s on 8 vCPUs (Intel Xeon).", "HSE06-D3(BJ) single point of a molecule in the DFT code, with a search for lower electronic states (5 atoms): 30 s on 8 vCPUs (Intel Xeon).", "rev-vdW-DF2 single point, with a search for lower electronic states, 2 runs (97 to 102 atoms): 197 to 240 s each on 16 vCPUs (Intel Xeon).", "optB88-vdW single point, with a search for lower electronic states, 2 runs (97 to 102 atoms): 130 to 358 s each on 16 vCPUs (Intel Xeon).", "HSE06-D3(BJ) single point, with a search for lower electronic states, 2 runs (97 to 102 atoms): 919 to 1,085 s each on 16 vCPUs (Intel Xeon).", "rev-vdW-DF2 single points on 3 structures in the DFT code, with a search for lower electronic states (102 atoms): 2,127 s on 16 vCPUs (Intel Xeon).", "optB88-vdW single points on 3 structures in the DFT code, with a search for lower electronic states (102 atoms): 1,077 s on 16 vCPUs (Intel Xeon).", "HSE06-D3(BJ) single points on 3 structures in the DFT code, with a search for lower electronic states (102 atoms): 2,390 s on 16 vCPUs (AMD EPYC).", "r²SCAN+rVV10 force constants by finite differences in the DFT code, 5 runs (97 to 102 atoms): 129 to 761 s each on 16 vCPUs (AMD EPYC).", "r²SCAN+rVV10 force constants by finite differences in the DFT code (5 atoms): 130 s on 8 vCPUs (Intel Xeon)."]}